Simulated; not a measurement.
{"step": "CH3OH* → CH3O* + H*", "face": "CoSi₂(111)", "about": "Part of a network of reactions for the thermal atomic layer deposition of CoSi2 on itself. The slab was cut from the crystal at rev-vdW-DF2's lattice (a = 5.349 Å), and is 10.7 Å thick, with its lowest 50% of atoms held and Si outermost. In rev-vdW-DF2 it had the lowest surface energy of 18 endings of 9 low-index faces that aren't polar, each in its smallest cell, at chemical potentials midway between those of the film's equilibria with its two neighbouring solids. In rev-vdW-DF2's tests of this slab with Cl, CO and an adatom, a finer k-mesh than the energies' moved an energy of adsorption by up to 0.02 eV (1.6%), a wider cell (where the site was the same) by 0.01 eV (1.2%), and more held layers by 0.09 eV (7.5%), where the percentages are of those energies' mean size.", "method": "Plane-wave PAW DFT in our DFT code. rev-vdW-DF2 made the structures and vibrations, from starts that learned potentials proposed, and r²SCAN+rVV10, optB88-vdW and RPBE are single points on those structures. optB88-vdW is close kin to rev-vdW-DF2, so their agreement shows little, and RPBE has no dispersion, so it binds large fragments too weakly. A star marks what is adsorbed. Each fragment is alone in its cell on a clean face, where a film that grows is crowded and rough. Energies are electronic, with no zero-point energy unless they say so. The slab is Co36Si72, with its lowest 54 atoms held, in a cell of 1.12 nm² by 27.5 Å, with a dipole correction. Its k-mesh is 2×2 shifted for structures and 3×3 shifted for energies, which are extrapolated from a Gaussian smearing of 0.2 eV. Each energy had a search for lower electronic states. rev-vdW-DF2's also tested for a magnet, and the other methods have spin only where it found one. Wavenumbers are with the slab held still, so by the reduced mass the stretch of a bond to one of its atoms is too low, by up to about half where that atom is much the lighter. Reactants and products are each at their lowest found, and apart, from runs that aren't among those timed here. Free molecules and solids were relaxed in rev-vdW-DF2 too, in cells and meshes of their own, and each method has one cutoff for them and the slab. Atoms count as bonded within 1.22 times the sum of their covalent radii plus 0.1 Å, and hollows of different stacking aren't told apart.", "search": "The learned potential PET-MAD began 18 scans and 40 guesses with the bonds half made, and refined the lowest, which it also tried at 24 other places. Another learned potential climbed from 32 copies of the lowest tops. DFT tried 1 of the lowest paths, and a lower one may exist. Moves between sites and conformers are taken to be faster than the step. One calculator jumped between all these structures, which is the likely cause of any warning on its trajectory's energy.", "known_errors": ["Against 15 barriers of small molecules on Ru, Rh, Ir and NiAl, derived from measurements (three are those of functionals that match molecular beams, one of them RPBE), the mean absolute error was 0.41 eV (46% of the mean size) in rev-vdW-DF2, 0.50 (55%) in r²SCAN+rVV10, 0.35 (39%) in optB88-vdW and 0.16 (18%) in RPBE. On average rev-vdW-DF2 put the 7 from the gas 0.56 eV (77%) too low, the 5 splittings on the surface 0.29 eV (31%) too low and the 3 recombinations 0.28 eV (22%) too high. In rev-vdW-DF2, 29 differences between them of over 0.2 eV (0.87 on average) were 58% off, and 86% had the right sign. So rev-vdW-DF2 missed our pass mark (0.2 eV and 25%, with differences under 50% off and 85% right in sign). RPBE met it. Trends between faces are barely tested. No measured case had a halogen, a precursor or a large ligand, or was on Mo or a silicide.", "A random 162 steps were searched again on PET-MAD alone, about three times as hard and from another seed. In rev-vdW-DF2 its top was over 0.1 eV lower (about 14% of a typical barrier) in 24, and that much higher in 11. Only 10 of the lower ones were converged saddles that lead to the products, and those were at most 0.5 eV lower.", "As a test of the program alone, VASP made r²SCAN+rVV10 single points on the same structures for 1099 steps of smaller fragments without spin. Its barriers differed from our DFT code's by a mean 0.004 eV (0.6% of their mean size), and by at most 0.03."], "outcome": "The top is a saddle that was converged on DFT's forces, with a negative curvature along its mode. DFT relaxations from its two sides gave the structures before and after it. Those could stop at 0.05 eV/Å, so either may be a shelf and no true minimum.", "top_above_the_reactants_eV": {"rev-vdW-DF2": 0.32, "r²SCAN+rVV10": 0.34, "optB88-vdW": 0.35, "RPBE": 0.43, "range": "0.11 eV, 31% of their mean size (0.03 eV without RPBE)"}, "top_above_the_free_molecule_eV": {"rev-vdW-DF2": -0.24, "r²SCAN+rVV10": -0.36, "optB88-vdW": -0.21, "RPBE": 0.37, "range": "0.73 eV, 247% of their mean size (0.15 eV without RPBE)", "signs": "differ, but only by RPBE's"}, "reaction_energy_eV": {"rev-vdW-DF2": -0.66, "r²SCAN+rVV10": -0.77, "optB88-vdW": -0.7, "RPBE": -0.58, "range": "0.19 eV, 28% of their mean size (0.11 eV without RPBE)", "signs": "agree"}, "rates": {"about": "By transition-state theory, at kT/h over the highest in free energy of the top and the two sides, with no tunnelling, diffusion or count of equivalent paths. Where two fragments meet, a constant is per site, and is to be multiplied by both coverages. The adsorbate's atoms vibrate harmonically on a rigid slab, with imaginary modes and those under 50 cm⁻¹ raised to that, which understates the entropy of what is loosely bound.", "°C": [200, 300, 400], "forward": {"rev-vdW-DF2_zero_point_change_to_the_top_eV": -0.19, "rev-vdW-DF2_prefactor_over_the_top_at_300_°C_per_s": "2.1e+12", "log10_rate_constant_per_s": {"rev-vdW-DF2": [10.9, 11.2, 11.4], "r²SCAN+rVV10": [10.6, 10.9, 11.2], "optB88-vdW": [10.6, 10.9, 11.1], "RPBE": [9.7, 10.2, 10.6], "range": [1.2, 1.0, 0.8], "range_without_RPBE": [0.3, 0.3, 0.3]}}, "backward": {"rev-vdW-DF2_zero_point_change_to_the_top_eV": -0.06, "rev-vdW-DF2_prefactor_over_the_top_at_300_°C_per_s": "3.5e+12", "log10_rate_constant_per_s": {"rev-vdW-DF2": [2.7, 4.4, 5.7], "r²SCAN+rVV10": [1.3, 3.3, 4.7], "optB88-vdW": [2.0, 3.9, 5.2], "RPBE": [2.4, 4.2, 5.5], "range": [1.4, 1.1, 1.0], "range_without_RPBE": [1.4, 1.1, 1.0]}}, "from_the_gas": {"about": "Of an ideal gas that is trapped at every collision, and then either leaves or takes this step, on 15 sites a nm².", "collisions_per_site_and_s_at_10_Pa": [14000.0, 13000.0, 12000.0], "log10_chance_per_collision": {"rev-vdW-DF2": [-0.3, -0.6, -0.9], "r²SCAN+rVV10": [0.0, -0.1, -0.3], "optB88-vdW": [-0.4, -0.8, -1.1], "RPBE": [-6.5, -5.9, -5.4], "range": [6.5, 5.8, 5.1], "range_without_RPBE": [0.4, 0.7, 0.8]}}}, "in_rev-vdW-DF2": {"apart": {"CH3OH*": "O to 1 Si", "CH3O*": "O to 1 Si", "H*": "H to 1 Co and 1 Si"}, "along_the_path": {"before": {"eV_against_the_top_on_the_structures_mesh": -0.31, "parting_O5–H6_Å": 0.99, "bonded": "O to 1 Si"}, "top": {"eV_against_the_top_on_the_structures_mesh": 0.0, "parting_O5–H6_Å": 1.29, "bonded": "O to 1 Si; H to 1 Co"}, "after": {"eV_against_the_top_on_the_structures_mesh": -1.02, "parting_O5–H6_Å": 2.92, "bonded": "O to 1 Si; H to 1 Co and 1 Si"}}, "at_the_top": {"bonds_to_the_slab_Å": {"O5–Si(s)": [1.82], "H6–Co(s)": [1.81]}, "own_bonds_Å": {"C1–H2": 1.1, "C1–H3": 1.1, "C1–H4": 1.1, "C1–O5": 1.45}, "bader_charge_e": -0.42, "bader_charges_e": {"C1": 0.43, "H2": 0.03, "H3": 0.04, "H4": 0.04, "O5": -1.2, "H6": 0.24}, "work_function_eV": {"clean": 5.15, "with_it": 4.63}, "d_band_centre_of_the_bonded_atoms_when_clean_eV": -1.26, "largest_move_of_a_slab_atom_Å": 0.05, "wavenumbers_cm-1": "1174i 82 90 127 200 244 434 712 948 1091 1132 1180 1409 1425 1438 2925 3009 3049", "structure_Å": "C1 0.00 0.00 2.65; H2 -0.19 1.04 2.32; H3 1.08 -0.17 2.70; H4 -0.46 -0.18 3.63; O5 -0.58 -0.93 1.71; H6 -1.58 -0.44 1.05; Si(s) 0.05 -1.14 0.02; Co(s) -1.89 -0.02 -0.68"}}, "notes": ["No barrier was sought between the gas and its adsorbed state."], "run_times": ["a search for a fragment's poses with the learned potential PET-MAD (114 atoms): 415 s on 16 vCPUs (AMD EPYC).", "a search for a step's saddles with the learned potential PET-MAD (114 atoms): 1,059 s on 16 vCPUs (AMD EPYC).", "rev-vdW-DF2 search for a saddle and its ends in our DFT code, with the learned potential PET-MAD choosing the steps (114 atoms): 746 s on 16 vCPUs (AMD EPYC).", "rev-vdW-DF2 relaxation of a slab in our DFT code (108 atoms): 32 s on 16 vCPUs (AMD EPYC).", "rev-vdW-DF2 single point on a slab in our DFT code, with a search for lower electronic states, 3 runs (108 to 114 atoms): 19 to 451 s each on 16 vCPUs (AMD EPYC).", "r²SCAN+rVV10 single point on a slab in our DFT code, with a search for lower electronic states, 2 runs (108 to 114 atoms): 115 to 246 s each on 16 vCPUs (AMD EPYC).", "optB88-vdW single point on a slab in our DFT code, with a search for lower electronic states, 2 runs (108 to 114 atoms): 45 to 96 s each on 16 vCPUs (AMD EPYC).", "RPBE single point on a slab in our DFT code, with a search for lower electronic states, 2 runs (108 to 114 atoms): 34 to 70 s each on 16 vCPUs (AMD EPYC).", "searches for saddles and their ends with a learned potential, and not DFT (114 atoms): 27 s on one shared H100.", "rev-vdW-DF2 force constants of an adsorbate by finite differences in our DFT code (114 atoms): 1,025 s on 16 vCPUs (AMD EPYC)."]}